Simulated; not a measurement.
{"pair": "Pd–Sn", "atomic_numbers": [46, 50], "series": ["Short-range repulsion between Pd and another atom", "Short-range repulsion between Sn and another atom"], "about": "The energy of two neutral atoms as they're pushed together, over that of the separate atoms in the same method. It sets how an ion scatters and slows in plasma etching, sputtering and implantation. Each value is that of the lowest electronic state found with the nuclei at rest. A real collision can be too fast to stay in that state, and can eject electrons, and in a solid the neighbours change the last few eV.", "method": "All-electron calculations in PySCF, spin-unrestricted, with scalar relativity (spin-free X2C), Gaussian nuclei, density fitting and no spin–orbit coupling. The basis is Dyall's uncontracted all-electron triple-zeta one, to which we added even-tempered diffuse functions, and d and f functions in its gaps. It has no counterpoise correction. Of the functionals, r²SCAN is the main one, and only ωB97M-V has a term for dispersion.", "search": "At each distance r²SCAN searched the spins and the numbers of filled σ, π, δ and φ orbitals, in the like double-zeta basis, with real orbitals and the symmetry C2v. It moved one electron at a time, tried the neighbouring distances' configurations and orbitals, and tried opposite spins on the two atoms. The other methods ranked up to twelve of its configurations within 2 eV of its lowest, in that basis. Its own lowest few and each of theirs were then run in the triple-zeta basis, where each method gives its lowest. They all start from r²SCAN's orbitals, so they can miss a state that it puts higher or lacks, as where Hartree–Fock would part the two spins further, or slide into another of the same symmetry. No solution's stability was tested, so one may be a saddle point, and too high. For each free atom, up to eight within 2 eV were run in every method. A d-block atom was also run from every high-spin filling of its s and d orbitals, and of their hybrids. Under about 100 eV, Hartree–Fock then made a like search of its own for the pair, and gives the lower of its two results. MP2 and CCSD(T) weren't run on that search's states.", "correlated_methods": "CCSD(T) is unrestricted MP2 in the triple-zeta basis, plus the difference between CCSD(T) and MP2 in the double-zeta one, without its highest empty orbitals. For the pair it's the lowest over the configurations that are lowest in r²SCAN, ωB97M-V or MP2. A run with an amplitude over 0.6 has broken down, and isn't counted, for the pair or for an atom. CCSD(T) also needs the same Hartree–Fock determinant in both bases. So under 100 eV it isn't given where a jump in the difference between their MP2 correlation energies suggests otherwise, as at about 0.2% of points. MP2 and CCSD(T) correlate the outer 30 of the 96 electrons, and are given only at distances where a gap still lies between those and the rest. In MP2 tests of four heavy pairs that freeze shallow shells, that raised the repulsion by up to 4% at 20 to 110 eV, and by up to 16% at a few eV.", "formulas": "ZBL, Kr–C and Molière aren't calculations of this pair. They're the general screened Coulomb formulas that simulators of sputtering and implantation use, with the last two on Firsov's screening length, as in SDTrimSP's manual (Mutzke et al., report IPP 2019-02).", "numerical_checks": "A sample of 89 pairs was searched again, about twice as widely. Atoms with open d shells are the hardest to search, and there is one such atom in 39 of those pairs, and two in 14. Of the sample's 1845 distances, the second search was over 0.05 eV lower at 5 (at worst by 0.08 eV, for Mg–La at 2.2 Å, or 4% of its energy of 2.11 eV), and the first at 4 (at worst by 0.12 eV, for Br–Zr at 2 Å, or 7.1% of its energy of -1.67 eV). At 24 test geometries of 12 pairs, a much finer grid, exact integrals on the same density, and dropping fewer nearly dependent functions each moved r²SCAN's repulsion by at most 0.004 eV, and at most 0.7%.", "lab_check": "This sort of pair hasn't been checked against measurements, which we have only for pairs of noble gases. Pairs of noble gases missed our check against 26 curves of 14 pairs, which were fitted to the scattering of fast beams between 1954 and 1974, and mostly come from one review (Leonas, Sov. Phys. Usp. 15, 266 (1973)). At the middles of those curves, from 0.4 to 78 eV, r²SCAN's closest approach is off by a mean 5.4% (the mark was 5%, the signed mean is +3.7% and the worst 13%), CCSD(T)'s by 5.4% and the ZBL formula's by 9.7%. In its changes between pairs, of a mean 0.61 Å, r²SCAN is off by 21% (the mark was a third), with the right sign in 219 of the 222 over 0.1 Å.", "free_atoms_in_r²SCAN": {"Pd": {"spin": 0, "highest_filled_level_eV": -4.03, "spin_in_other_methods": {"Hartree–Fock": 2}}, "Sn": {"spin": 2, "highest_filled_level_eV": -4.41}}, "energies_eV": [{"distance_Å": 0.35, "r²SCAN": 8813.3, "LDA": 8787.8, "PBE0": 8807.6, "ωB97M-V": 8813.5, "Hartree–Fock": 8828.2, "ZBL": 8963.6, "Kr–C": 8344.9, "Molière": 9387.2}, {"distance_Å": 0.4, "r²SCAN": 6076.7, "LDA": 6055.6, "PBE0": 6072.8, "ωB97M-V": 6077.5, "Hartree–Fock": 6090.4, "ZBL": 6189.7, "Kr–C": 5728.1, "Molière": 6737.3}, {"distance_Å": 0.45, "r²SCAN": 4387.8, "LDA": 4369.8, "PBE0": 4385.1, "ωB97M-V": 4389.1, "Hartree–Fock": 4402.0, "ZBL": 4394.6, "Kr–C": 4036.7, "Molière": 4940.0}, {"distance_Å": 0.5, "r²SCAN": 3266.1, "LDA": 3252.3, "PBE0": 3264.4, "ωB97M-V": 3267.9, "Hartree–Fock": 3277.8, "ZBL": 3191.2, "Kr–C": 2907.4, "Molière": 3679.6}, {"distance_Å": 0.6, "r²SCAN": 1862.4, "LDA": 1850.4, "PBE0": 1860.8, "ωB97M-V": 1863.8, "Hartree–Fock": 1874.4, "ZBL": 1773.4, "Kr–C": 1589.0, "Molière": 2110.7}, {"distance_Å": 0.7, "r²SCAN": 1065.8, "LDA": 1056.9, "PBE0": 1064.8, "ωB97M-V": 1067.5, "Hartree–Fock": 1075.0, "MP2": 1067.0, "CCSD(T)": 1068.8, "ZBL": 1038.8, "Kr–C": 915.8, "Molière": 1248.7}, {"distance_Å": 0.8, "r²SCAN": 636.2, "LDA": 629.9, "PBE0": 635.9, "ωB97M-V": 638.0, "Hartree–Fock": 643.6, "MP2": 636.8, "CCSD(T)": 638.3, "ZBL": 632.8, "Kr–C": 548.5, "Molière": 754.9}, {"distance_Å": 0.9, "r²SCAN": 399.2, "LDA": 394.6, "PBE0": 399.4, "ωB97M-V": 401.1, "Hartree–Fock": 405.7, "MP2": 399.9, "CCSD(T)": 401.1, "ZBL": 397.5, "Kr–C": 337.9, "Molière": 463.7}, {"distance_Å": 1.0, "r²SCAN": 256.8, "LDA": 253.2, "PBE0": 257.1, "ωB97M-V": 258.5, "Hartree–Fock": 262.1, "MP2": 257.5, "CCSD(T)": 258.4, "ZBL": 256.3, "Kr–C": 212.5, "Molière": 288.4}, {"distance_Å": 1.1, "r²SCAN": 167.0, "LDA": 163.9, "PBE0": 167.5, "ωB97M-V": 168.6, "Hartree–Fock": 171.7, "MP2": 167.7, "CCSD(T)": 168.4, "ZBL": 169.0, "Kr–C": 135.8, "Molière": 181.2}, {"distance_Å": 1.2, "r²SCAN": 108.1, "LDA": 105.5, "PBE0": 108.6, "ωB97M-V": 109.6, "Hartree–Fock": 112.6, "MP2": 108.6, "CCSD(T)": 109.2, "ZBL": 113.7, "Kr–C": 87.8, "Molière": 114.8}, {"distance_Å": 1.3, "r²SCAN": 69.03, "LDA": 66.98, "PBE0": 69.54, "ωB97M-V": 70.36, "Hartree–Fock": 72.76, "MP2": 68.98, "CCSD(T)": 69.76, "ZBL": 77.86, "Kr–C": 57.31, "Molière": 73.26}, {"distance_Å": 1.4, "r²SCAN": 43.42, "LDA": 41.6, "PBE0": 43.95, "ωB97M-V": 44.75, "Hartree–Fock": 46.6, "MP2": 43.12, "CCSD(T)": 43.92, "ZBL": 54.23, "Kr–C": 37.68, "Molière": 47.02}, {"distance_Å": 1.5, "r²SCAN": 26.68, "LDA": 24.98, "PBE0": 27.22, "ωB97M-V": 27.92, "Hartree–Fock": 29.76, "MP2": 26.11, "CCSD(T)": 26.99, "ZBL": 38.35, "Kr–C": 24.93, "Molière": 30.33}, {"distance_Å": 1.6, "r²SCAN": 15.74, "LDA": 14.08, "PBE0": 16.3, "ωB97M-V": 16.97, "Hartree–Fock": 18.76, "MP2": 15.03, "CCSD(T)": 15.84, "ZBL": 27.49, "Kr–C": 16.58, "Molière": 19.65}, {"distance_Å": 1.8, "r²SCAN": 3.918, "LDA": 2.56, "PBE0": 4.51, "ωB97M-V": 5.066, "Hartree–Fock": 6.986, "MP2": 3.339, "CCSD(T)": 4.014, "ZBL": 14.65, "Kr–C": 7.423, "Molière": 8.346}, {"distance_Å": 2.0, "r²SCAN": -0.837, "LDA": -1.996, "PBE0": -0.24, "ωB97M-V": 0.239, "Hartree–Fock": 2.116, "MP2": -1.241, "CCSD(T)": -0.725, "ZBL": 8.112, "Kr–C": 3.368, "Molière": 3.589}, {"distance_Å": 2.2, "r²SCAN": -2.49, "LDA": -3.514, "PBE0": -1.906, "ωB97M-V": -1.479, "Hartree–Fock": 0.21, "MP2": -2.682, "CCSD(T)": -2.353, "ZBL": 4.631, "Kr–C": 1.544, "Molière": 1.559}], "closest_approach": {"about": "The turning point of a head-on collision with that energy in the centre-of-mass frame, by interpolating each method's energies.", "values": [{"energy_eV": 1, "distance_Å": {"r²SCAN": 1.898, "LDA": 1.849, "PBE0": 1.925, "ωB97M-V": 1.951, "Hartree–Fock": 2.08, "MP2": 1.877, "CCSD(T)": 1.902, "ZBL": 2.787, "Kr–C": 2.312, "Molière": 2.307}, "formulas'_errors_in_%_of_r²SCAN's_distance": {"ZBL": 46.9, "Kr–C": 21.9, "Molière": 21.6}, "of_the_methods_but_Hartree–Fock": {"spread_in_%_of_r²SCAN's_distance": 5.4, "against_ZBL": "all stop the atoms closer together"}}, {"energy_eV": 3, "distance_Å": {"r²SCAN": 1.827, "LDA": 1.787, "PBE0": 1.846, "ωB97M-V": 1.864, "Hartree–Fock": 1.951, "MP2": 1.81, "CCSD(T)": 1.83, "ZBL": 2.361, "Kr–C": 2.029, "Molière": 2.043}, "formulas'_errors_in_%_of_r²SCAN's_distance": {"ZBL": 29.2, "Kr–C": 11.1, "Molière": 11.8}, "of_the_methods_but_Hartree–Fock": {"spread_in_%_of_r²SCAN's_distance": 4.2, "against_ZBL": "all stop the atoms closer together"}}, {"energy_eV": 10, "distance_Å": {"r²SCAN": 1.675, "LDA": 1.652, "PBE0": 1.685, "ωB97M-V": 1.695, "Hartree–Fock": 1.731, "MP2": 1.665, "CCSD(T)": 1.677, "ZBL": 1.928, "Kr–C": 1.725, "Molière": 1.758}, "formulas'_errors_in_%_of_r²SCAN's_distance": {"ZBL": 15.1, "Kr–C": 3.0, "Molière": 4.9}, "of_the_methods_but_Hartree–Fock": {"spread_in_%_of_r²SCAN's_distance": 2.6, "against_ZBL": "all stop the atoms closer together"}}, {"energy_eV": 30, "distance_Å": {"r²SCAN": 1.476, "LDA": 1.465, "PBE0": 1.48, "ωB97M-V": 1.485, "Hartree–Fock": 1.498, "MP2": 1.473, "CCSD(T)": 1.479, "ZBL": 1.573, "Kr–C": 1.455, "Molière": 1.503}, "formulas'_errors_in_%_of_r²SCAN's_distance": {"ZBL": 6.6, "Kr–C": -1.5, "Molière": 1.8}, "of_the_methods_but_Hartree–Fock": {"spread_in_%_of_r²SCAN's_distance": 1.3, "against_ZBL": "all stop the atoms closer together"}}, {"energy_eV": 100, "distance_Å": {"r²SCAN": 1.218, "LDA": 1.212, "PBE0": 1.219, "ωB97M-V": 1.221, "Hartree–Fock": 1.228, "MP2": 1.218, "CCSD(T)": 1.22, "ZBL": 1.233, "Kr–C": 1.17, "Molière": 1.231}, "formulas'_errors_in_%_of_r²SCAN's_distance": {"ZBL": 1.3, "Kr–C": -3.9, "Molière": 1.1}, "of_the_methods_but_Hartree–Fock": {"spread_in_%_of_r²SCAN's_distance": 0.7, "against_ZBL": "all stop the atoms closer together"}}, {"energy_eV": 300, "distance_Å": {"r²SCAN": 0.964, "LDA": 0.961, "PBE0": 0.965, "ωB97M-V": 0.966, "Hartree–Fock": 0.969, "MP2": 0.965, "CCSD(T)": 0.966, "ZBL": 0.963, "Kr–C": 0.925, "Molière": 0.992}, "formulas'_errors_in_%_of_r²SCAN's_distance": {"ZBL": -0.1, "Kr–C": -4.0, "Molière": 2.8}, "of_the_methods_but_Hartree–Fock": {"spread_in_%_of_r²SCAN's_distance": 0.4, "against_ZBL": "they disagree on the sign"}}, {"energy_eV": 1000, "distance_Å": {"r²SCAN": 0.712, "LDA": 0.71, "PBE0": 0.712, "ωB97M-V": 0.712, "Hartree–Fock": 0.714, "MP2": 0.712, "CCSD(T)": 0.712, "ZBL": 0.707, "Kr–C": 0.683, "Molière": 0.744}, "formulas'_errors_in_%_of_r²SCAN's_distance": {"ZBL": -0.6, "Kr–C": -4.0, "Molière": 4.5}, "of_the_methods_but_Hartree–Fock": {"spread_in_%_of_r²SCAN's_distance": 0.3, "against_ZBL": "all stop the atoms farther apart"}}, {"energy_eV": 3000, "distance_Å": {"r²SCAN": 0.515, "LDA": 0.514, "PBE0": 0.515, "ωB97M-V": 0.515, "Hartree–Fock": 0.515, "ZBL": 0.51, "Kr–C": 0.4951, "Molière": 0.536}, "formulas'_errors_in_%_of_r²SCAN's_distance": {"ZBL": -0.9, "Kr–C": -3.8, "Molière": 4.1}, "of_the_methods_but_Hartree–Fock": {"spread_in_%_of_r²SCAN's_distance": 0.2, "against_ZBL": "all stop the atoms farther apart"}}]}, "momentum_transfer_cross_section": {"about": "The classical scattering integral of 1 − cos θ over the impact area, at that energy in the centre-of-mass frame, by our own quadrature. A calculated curve counts only where it's positive, so the pair's attraction is left out. The nuclear stopping is the energy that the moving atom loses to one at rest, integrated over the impact area, and so is that area times half its loss in a head-on collision. It's for the elements' mean masses, and leaves out electronic stopping.", "values": [{"energy_eV": 100, "area_Å²": {"r²SCAN": 5.31, "LDA": 5.26, "PBE0": 5.32, "ωB97M-V": 5.34, "Hartree–Fock": 5.38, "MP2": 5.31, "CCSD(T)": 5.33, "ZBL": 5.52, "Kr–C": 4.91, "Molière": 5.36}, "formulas'_errors_in_%_of_r²SCAN's_area": {"ZBL": 4.0, "Kr–C": -7.6, "Molière": 0.9}, "nuclear_stopping": {"Pd on Sn": {"energy_in_the_laboratory_eV": 190, "eV_Å²": {"r²SCAN": 502.0, "ZBL": 522.0}}, "Sn on Pd": {"energy_in_the_laboratory_eV": 212, "eV_Å²": {"r²SCAN": 560.0, "ZBL": 582.0}}}}, {"energy_eV": 300, "area_Å²": {"r²SCAN": 3.47, "LDA": 3.44, "PBE0": 3.47, "ωB97M-V": 3.48, "Hartree–Fock": 3.49, "MP2": 3.47, "CCSD(T)": 3.48, "ZBL": 3.44, "Kr–C": 3.16, "Molière": 3.57}, "formulas'_errors_in_%_of_r²SCAN's_area": {"ZBL": -0.8, "Kr–C": -8.9, "Molière": 3.1}, "nuclear_stopping": {"Pd on Sn": {"energy_in_the_laboratory_eV": 569, "eV_Å²": {"r²SCAN": 983.0, "ZBL": 975.0}}, "Sn on Pd": {"energy_in_the_laboratory_eV": 635, "eV_Å²": {"r²SCAN": 1100.0, "ZBL": 1090.0}}}}, {"energy_eV": 1000, "area_Å²": {"r²SCAN": 1.94, "LDA": 1.93, "PBE0": 1.94, "ωB97M-V": 1.94, "Hartree–Fock": 1.95, "MP2": 1.94, "CCSD(T)": 1.94, "ZBL": 1.92, "Kr–C": 1.79, "Molière": 2.1}, "formulas'_errors_in_%_of_r²SCAN's_area": {"ZBL": -1.1, "Kr–C": -7.8, "Molière": 8.2}, "nuclear_stopping": {"Pd on Sn": {"energy_in_the_laboratory_eV": 1896, "eV_Å²": {"r²SCAN": 1830.0, "ZBL": 1810.0}}, "Sn on Pd": {"energy_in_the_laboratory_eV": 2115, "eV_Å²": {"r²SCAN": 2040.0, "ZBL": 2020.0}}}}, {"energy_eV": 3000, "area_Å²": {"r²SCAN": 1.06, "LDA": 1.06, "PBE0": 1.06, "ωB97M-V": 1.06, "Hartree–Fock": 1.07, "ZBL": 1.04, "Kr–C": 0.973, "Molière": 1.15}, "formulas'_errors_in_%_of_r²SCAN's_area": {"ZBL": -2.6, "Kr–C": -8.5, "Molière": 8.5}, "nuclear_stopping": {"Pd on Sn": {"energy_in_the_laboratory_eV": 5689, "eV_Å²": {"r²SCAN": 3010.0, "ZBL": 2940.0}}, "Sn on Pd": {"energy_in_the_laboratory_eV": 6346, "eV_Å²": {"r²SCAN": 3360.0, "ZBL": 3280.0}}}}]}, "electronic_states": {"about": "In r²SCAN. The screening is the energy as a share of the bare nuclei's repulsion. The spin is the excess of electrons with one spin over those with the other, or 2S. Where S² is well over S(S + 1), the determinant mixes several spin states, and its spin needn't be the true ground state's. Other methods' spins are given where their lowest configuration's differs. A dipole is positive if the second atom's end is. The next configuration's energy is over the lowest's, and is given only where one that was run lies within 1 eV. It has to differ in its numbers of σ, π, δ or φ electrons, or of doubly filled orbitals.", "values": [{"distance_Å": 0.35, "screening": 0.0931, "electrons": "36 σ, 38 π, 18 δ, 4 φ", "spin": 4, "S²": 6.03, "highest_filled_level_eV": -5.3, "dipole_D": -1.44, "starts_tried": 17}, {"distance_Å": 0.4, "screening": 0.0734, "electrons": "36 σ, 38 π, 18 δ, 4 φ", "spin": 4, "S²": 6.02, "highest_filled_level_eV": -4.95, "dipole_D": -2.03, "next_configuration_eV": 0.21, "starts_tried": 20}, {"distance_Å": 0.45, "screening": 0.0596, "electrons": "36 σ, 37 π, 19 δ, 4 φ", "spin": 2, "S²": 2.01, "highest_filled_level_eV": -4.31, "dipole_D": -2.11, "spin_in_other_methods": {"LDA": 0, "PBE0": 0, "ωB97M-V": 0}, "next_configuration_eV": 0.06, "starts_tried": 27}, {"distance_Å": 0.5, "screening": 0.0493, "electrons": "37 σ, 38 π, 19 δ, 2 φ", "spin": 6, "S²": 12.01, "highest_filled_level_eV": -5.02, "dipole_D": -1.06, "next_configuration_eV": 0.1, "starts_tried": 31}, {"distance_Å": 0.6, "screening": 0.0337, "electrons": "38 σ, 40 π, 18 δ", "spin": 0, "S²": 1.02, "highest_filled_level_eV": -4.9, "dipole_D": 1.54, "spin_in_other_methods": {"LDA": 2, "PBE0": 2, "ωB97M-V": 2, "Hartree–Fock": 2}, "next_configuration_eV": 0.57, "starts_tried": 22}, {"distance_Å": 0.7, "screening": 0.0225, "electrons": "38 σ, 42 π, 16 δ", "spin": 2, "S²": 2.01, "highest_filled_level_eV": -3.25, "dipole_D": 1.16, "next_configuration_eV": 0.91, "starts_tried": 20}, {"distance_Å": 0.8, "screening": 0.0154, "electrons": "38 σ, 42 π, 16 δ", "spin": 2, "S²": 2.01, "highest_filled_level_eV": -5.34, "dipole_D": 1.41, "starts_tried": 12}, {"distance_Å": 0.9, "screening": 0.0108, "electrons": "37 σ, 43 π, 16 δ", "spin": 2, "S²": 2.01, "highest_filled_level_eV": -5.23, "dipole_D": 0.15, "next_configuration_eV": 0.49, "starts_tried": 12}, {"distance_Å": 1.0, "screening": 0.00775, "electrons": "37 σ, 43 π, 16 δ", "spin": 2, "S²": 2.01, "highest_filled_level_eV": -5.36, "dipole_D": 0.15, "next_configuration_eV": 0.57, "starts_tried": 11}, {"distance_Å": 1.1, "screening": 0.00555, "electrons": "38 σ, 42 π, 16 δ", "spin": 2, "S²": 2.02, "highest_filled_level_eV": -5.14, "dipole_D": 1.25, "next_configuration_eV": 0.39, "starts_tried": 14}, {"distance_Å": 1.2, "screening": 0.00392, "electrons": "38 σ, 42 π, 16 δ", "spin": 2, "S²": 2.04, "highest_filled_level_eV": -5.0, "dipole_D": 0.01, "starts_tried": 15}, {"distance_Å": 1.3, "screening": 0.00271, "electrons": "38 σ, 42 π, 16 δ", "spin": 2, "S²": 2.05, "highest_filled_level_eV": -4.39, "dipole_D": -0.44, "next_configuration_eV": 0.35, "starts_tried": 16}, {"distance_Å": 1.4, "screening": 0.00184, "electrons": "39 σ, 41 π, 16 δ", "spin": 2, "S²": 2.01, "highest_filled_level_eV": -4.22, "dipole_D": 1.02, "next_configuration_eV": 0.23, "starts_tried": 15}, {"distance_Å": 1.5, "screening": 0.00121, "electrons": "39 σ, 41 π, 16 δ", "spin": 2, "S²": 2.01, "highest_filled_level_eV": -4.02, "dipole_D": 0.66, "spin_in_other_methods": {"LDA": 0, "MP2": 0, "CCSD(T)": 0}, "next_configuration_eV": 0.2, "starts_tried": 13}, {"distance_Å": 1.6, "screening": 0.000761, "electrons": "40 σ, 40 π, 16 δ", "spin": 0, "S²": 0.0, "highest_filled_level_eV": -4.16, "dipole_D": 0.78, "spin_in_other_methods": {"Hartree–Fock": 2}, "next_configuration_eV": 0.13, "starts_tried": 13}, {"distance_Å": 1.8, "screening": 0.000213, "electrons": "40 σ, 40 π, 16 δ", "spin": 0, "S²": 0.0, "highest_filled_level_eV": -4.35, "dipole_D": 0.49, "spin_in_other_methods": {"Hartree–Fock": 2}, "next_configuration_eV": 0.46, "starts_tried": 12}, {"distance_Å": 2.0, "screening": -5.05e-05, "electrons": "40 σ, 40 π, 16 δ", "spin": 0, "S²": 0.0, "highest_filled_level_eV": -4.41, "dipole_D": 0.48, "spin_in_other_methods": {"Hartree–Fock": 2}, "next_configuration_eV": 0.54, "starts_tried": 12}, {"distance_Å": 2.2, "screening": -0.000165, "electrons": "40 σ, 40 π, 16 δ", "spin": 0, "S²": 0.0, "highest_filled_level_eV": -4.4, "dipole_D": 0.65, "spin_in_other_methods": {"Hartree–Fock": 2}, "next_configuration_eV": 0.49, "starts_tried": 15}]}, "convergence_with_the_basis": [{"distance_Å": 0.5, "r²SCAN_eV": {"double_zeta": 3297.1, "triple_zeta": 3266.1, "quadruple_zeta": 3247.9}, "triple_over_quadruple_in_%": 0.6}, {"distance_Å": 1.0, "r²SCAN_eV": {"double_zeta": 261.6, "triple_zeta": 256.8, "quadruple_zeta": 255.6}, "triple_over_quadruple_in_%": 0.5}, {"distance_Å": 1.5, "r²SCAN_eV": {"double_zeta": 27.13, "triple_zeta": 26.68, "quadruple_zeta": 26.59}, "triple_over_quadruple_in_%": 0.3}, {"distance_Å": 1.8, "r²SCAN_eV": {"double_zeta": 4.091, "triple_zeta": 3.918, "quadruple_zeta": 3.876}, "triple_over_quadruple_in_%": 1.1}], "against_VASP": {"about": "How close VASP's PAW files can come. These are other runs than those above: r²SCAN without spin and with Fermi smearing of 0.3 eV, for the pair and its atoms, so that both codes treat spin and occupations alike. The values are free energies. VASP had its PBE-made files, a cubic box of 11 Å and the stated cutoff. Its error is against PySCF with all electrons, and includes those of its frozen cores, its overlapping spheres, its cutoff and its box, and that of PySCF's basis. The box's reached 3.5% in tests with Cs, at 3 eV. VASP's error is given as a percentage only where the all-electron repulsion is over 3 eV. A null is a run that didn't converge or finish, as VASP's may not where its spheres overlap far.", "values": [{"distance_Å": 1.0, "all_electrons_eV": 256.9, "VASP_eV": {"Pd and Sn at 400 eV": 59.35, "Pd_pv and Sn_d at 400 eV": 117.8, "Pd_sv_GW and Sn_sv_GW at 900 eV": 276.1}, "error_in_%": {"Pd and Sn at 400 eV": -76.9, "Pd_pv and Sn_d at 400 eV": -54.2, "Pd_sv_GW and Sn_sv_GW at 900 eV": 7.5}}, {"distance_Å": 1.1, "all_electrons_eV": 167.3, "VASP_eV": {"Pd and Sn at 400 eV": 39.58, "Pd_pv and Sn_d at 400 eV": 72.98, "Pd_sv_GW and Sn_sv_GW at 900 eV": 169.9}, "error_in_%": {"Pd and Sn at 400 eV": -76.3, "Pd_pv and Sn_d at 400 eV": -56.4, "Pd_sv_GW and Sn_sv_GW at 900 eV": 1.6}}, {"distance_Å": 1.2, "all_electrons_eV": 108.5, "VASP_eV": {"Pd and Sn at 400 eV": 26.67, "Pd_pv and Sn_d at 400 eV": 48.82, "Pd_sv_GW and Sn_sv_GW at 900 eV": 107.7}, "error_in_%": {"Pd and Sn at 400 eV": -75.4, "Pd_pv and Sn_d at 400 eV": -55.0, "Pd_sv_GW and Sn_sv_GW at 900 eV": -0.8}}, {"distance_Å": 1.3, "all_electrons_eV": 69.23, "VASP_eV": {"Pd and Sn at 400 eV": 18.41, "Pd_pv and Sn_d at 400 eV": 34.96, "Pd_sv_GW and Sn_sv_GW at 900 eV": 68.96}, "error_in_%": {"Pd and Sn at 400 eV": -73.4, "Pd_pv and Sn_d at 400 eV": -49.5, "Pd_sv_GW and Sn_sv_GW at 900 eV": -0.4}}, {"distance_Å": 1.4, "all_electrons_eV": 43.46, "VASP_eV": {"Pd and Sn at 400 eV": 13.08, "Pd_pv and Sn_d at 400 eV": 25.77, "Pd_sv_GW and Sn_sv_GW at 900 eV": 43.6}, "error_in_%": {"Pd and Sn at 400 eV": -69.9, "Pd_pv and Sn_d at 400 eV": -40.7, "Pd_sv_GW and Sn_sv_GW at 900 eV": 0.3}}, {"distance_Å": 1.5, "all_electrons_eV": 26.67, "VASP_eV": {"Pd and Sn at 400 eV": 9.344, "Pd_pv and Sn_d at 400 eV": 18.66, "Pd_sv_GW and Sn_sv_GW at 900 eV": 26.78}, "error_in_%": {"Pd and Sn at 400 eV": -65.0, "Pd_pv and Sn_d at 400 eV": -30.0, "Pd_sv_GW and Sn_sv_GW at 900 eV": 0.4}}, {"distance_Å": 1.6, "all_electrons_eV": 15.73, "VASP_eV": {"Pd and Sn at 400 eV": 6.349, "Pd_pv and Sn_d at 400 eV": 12.68, "Pd_sv_GW and Sn_sv_GW at 900 eV": 15.76}, "error_in_%": {"Pd and Sn at 400 eV": -59.6, "Pd_pv and Sn_d at 400 eV": -19.4, "Pd_sv_GW and Sn_sv_GW at 900 eV": 0.2}}, {"distance_Å": 1.8, "all_electrons_eV": 4.034, "VASP_eV": {"Pd and Sn at 400 eV": 1.57, "Pd_pv and Sn_d at 400 eV": 3.93, "Pd_sv_GW and Sn_sv_GW at 900 eV": 4.011}, "error_in_%": {"Pd and Sn at 400 eV": -61.1, "Pd_pv and Sn_d at 400 eV": -2.6, "Pd_sv_GW and Sn_sv_GW at 900 eV": -0.6}}, {"distance_Å": 2.0, "all_electrons_eV": -0.705, "VASP_eV": {"Pd and Sn at 400 eV": -1.322, "Pd_pv and Sn_d at 400 eV": -0.646, "Pd_sv_GW and Sn_sv_GW at 900 eV": -0.727}}, {"distance_Å": 2.2, "all_electrons_eV": -2.391, "VASP_eV": {"Pd and Sn at 400 eV": -2.572, "Pd_pv and Sn_d at 400 eV": -2.384, "Pd_sv_GW and Sn_sv_GW at 900 eV": -2.407}}, {"distance_Å": 2.4, "all_electrons_eV": -2.754, "VASP_eV": {"Pd and Sn at 400 eV": -2.84, "Pd_pv and Sn_d at 400 eV": -2.764, "Pd_sv_GW and Sn_sv_GW at 900 eV": -2.764}}]}, "run_times": ["a free atom's levels in PySCF, in r²SCAN and then Hartree–Fock, to choose its frozen core, 2 runs (1 atoms): 4 to 9 s each on 16 vCPUs (AMD EPYC).", "all-electron runs of a free atom in PySCF: a search of its configurations in r²SCAN, and then LDA, PBE0, ωB97M-V, Hartree–Fock, MP2 and CCSD(T), 2 runs (1 atoms): 31 to 75 s each on 16 vCPUs (AMD EPYC).", "all-electron runs of the pair at each distance in PySCF: a search of its configurations in r²SCAN, and then LDA, PBE0, ωB97M-V, Hartree–Fock, MP2 and CCSD(T) (2 atoms): 2,865 s on 32 vCPUs (AMD EPYC).", "a search of the pair's configurations, in all-electron Hartree–Fock in PySCF (2 atoms): 3,578 s on 16 vCPUs (AMD EPYC).", "all-electron runs of a free atom in PySCF, from each high-spin filling of its s and d orbitals: r²SCAN, LDA, PBE0, ωB97M-V, Hartree–Fock, MP2 and CCSD(T) (1 atoms): 77 s on 16 vCPUs (AMD EPYC).", "all-electron r²SCAN single points without spin in PySCF, of the pair and its atoms (2 atoms): 220 s on 16 vCPUs (Intel Xeon)."]}